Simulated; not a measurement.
{"formula": "CoSbS3", "space_group": "Pnma", "property": "electric field gradients and quadrupole couplings", "method": {"name": "r²SCAN", "program": "dft", "known_error": "In our tests on 74 crystals, 83 quadrupole couplings of various elements lay typically 10% from the measured ones, and within 25% four times in five, though small ones can be far off."}, "notes": ["The gradients are for atoms at rest. Vzz is the tensor's principal value of largest size. A coupling is the size of eQVzz/h, for the isotope's tabulated quadrupole moment Q (Stone, IAEA, INDC(NDS)-0833, 2021). A site's number counts its element's sites in the structure's order.", "Spin–orbit coupling is left out, which can move the gradients at and beside Sb. In our tests it moved some heavy elements' by next to nothing, and Bi's in Bi₂Se₃ by over half."], "caution": "The crystal's structure or ground state is in some doubt; see the notes after the results.", "values": {"sites": {"Co": {"Vzz_1e21_V_per_m2": -2.24, "asymmetry": 0.03, "isotope": "59Co", "quadrupole_coupling_size_MHz": 22.7, "highest_NQR_line_MHz": 4.87}, "Sb": {"Vzz_1e21_V_per_m2": -23.2, "asymmetry": 0.19, "Vzz_axis": "at 54° to its shortest bond (to S)", "isotope": "121Sb", "quadrupole_coupling_size_MHz": 304, "highest_NQR_line_MHz": 90.6}, "S1": {"Vzz_1e21_V_per_m2": 3.32, "asymmetry": 0.17, "isotope": "33S", "quadrupole_coupling_size_MHz": 5.56, "highest_NQR_line_MHz": 2.8}, "S2": {"Vzz_1e21_V_per_m2": -8.31, "asymmetry": 0.22, "isotope": "33S", "quadrupole_coupling_size_MHz": 13.9, "highest_NQR_line_MHz": 7.03}, "S3": {"Vzz_1e21_V_per_m2": -1.77, "asymmetry": 0.74, "isotope": "33S", "quadrupole_coupling_size_MHz": 2.97, "highest_NQR_line_MHz": 1.61}}}, "structure": {"cell": {"a": 8.502, "b": 3.537, "c": 12.551}, "sites": [["Co", "4c", 0.1565, 0.25, 0.0463], ["Sb", "4c", 0.0191, 0.25, 0.6653], ["S", "4c", 0.1831, 0.25, 0.4925], ["S", "4c", 0.2813, 0.25, 0.2067], ["S", "4c", 0.4991, 0.25, 0.5969]], "relaxed_in": "r²SCAN", "starting_structure": "a calculated one from the Alexandria database"}, "ground_state": {"method": "r²SCAN", "program": "dft", "energy_above_hull_meV_per_atom": 36, "magnetic_order": "none"}, "notes_on_the_results": {"notes": ["By Löwdin's projections, Sb's p orbital along the axis of Vzz holds 0.93 electrons, and the two across it 0.75 each on average. These counts move charge from anions to cations, so they compare only between sites with like neighbours, and to about 0.03 electron. In our tests an imbalance of under 0.2 electron followed the gradient poorly.", "The remaining notes are on the crystal's structure and ground state.", "In r²SCAN, a gap as narrow as this crystal's is often half the real one, or less."]}, "run_times": {"this_property": ["r²SCAN single point with electric field gradients (20 atoms, 165 k-points): 12 s on 16 vCPUs (AMD EPYC).", "r²SCAN single point (20 atoms, 165 k-points): 18 s on 16 vCPUs (AMD EPYC).", "Together these used 8.0 vCPU-minutes."]}}